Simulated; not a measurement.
{"formula": "Ag4InSb", "space_group": "F-43m", "property": "Bader charges", "method": {"name": "r²SCAN, with Bader's analysis of the density", "program": "our DFT code", "known_error": "In our tests on over 100 crystals, our DFT code's and VASP's mean charges of an element differed by 0.01 e in the median, and by about 0.3 e at most, in perchlorates, where our DFT code's match a calculation with all the electrons."}, "notes": ["A Bader charge is not an oxidation state: in a salt it's usually smaller, and in an alloy it also counts how the atoms share the space.", "Our own script averages the atoms' charges, and gives any maximum of the density on a bond between two like atoms of a non-metal or metalloid to those atoms.", "Electrons between the atoms, as in an electride, count as an atom's unless the density has a maximum there.", "The values leave out spin–orbit coupling."], "values": {"mean_charges_e": {"Ag": -0.08, "In": 0.43, "Sb": -0.09}, "mean_basin_volumes_Å3": {"Ag": 18.4, "In": 22.1, "Sb": 27.1}}, "structure": {"cell": {"a": 7.891}, "sites": [["Ag", "16e", 0.6251, 0.6251, 0.6251], ["In", "4a", 0, 0, 0], ["Sb", "4c", 0.25, 0.25, 0.25]], "relaxed_in": "r²SCAN", "starting_structure": "a calculated one from the Alexandria database"}, "ground_state": {"method": "r²SCAN", "program": "our DFT code", "energy_above_hull_meV_per_atom": 171, "magnetic_order": "none"}, "run_times": {"this_property": ["Our DFT code, r²SCAN single point with Bader charges (6 atoms, 9×9×9 k-mesh): 21 s on 4 vCPUs (Intel Xeon)."]}}